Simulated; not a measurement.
{"material": "amorphous Si₀.₇Nd₀.₃O₁.₈₅ on 4H-SiC", "family": "amorphous insulators on GaN and silicon carbide", "design": {"channel": "4H-SiC", "host": "Si", "guest": "Nd", "share": 0.3, "nitrogen": 0}, "what": "one periodic stack of amorphous Si₀.₇Nd₀.₃O₁.₈₅ and 4H-SiC(0001), with two interfaces", "formula": "Nd10C120H24O75Si144", "method": "Quenched from the melt with the learned potential PET-MAD, and partly relaxed in r²SCAN (our DFT code) with the channel's inner planes held. The barriers use this stack's line-up, HSE06 edges for the channel, and dielectric-dependent PBE0 edges for the vibrating glass. The channel is two mirrored halves, whose backs are capped with hydrogen and face each other across a gap.", "check_against_measurements": {"summary": "Barriers for holes were compared with 18 photoemission values from three groups, mostly of simple oxides on GaN. A change of insulator within one group's values was 0.63 eV off, against 1.03 eV for predicting no change, but among the metal oxides alone it was hardly better than predicting no change. Barriers for electrons failed the same check (1.6 eV off, no better than no change), and oxynitrides, the interface's own dipole and the other properties are unchecked.", "properties": {"barrier for holes": {"bar": "missed, with an error in a change of 0.63 eV, where 0.5 was allowed and predicting no change gives 1.03", "least_change_taken_as_resolved": "0.65 eV"}}, "failed": {"barrier for electrons": "an error in a change of 1.63 eV, against a bar of 0.50 and 1.60 for predicting no change"}}, "known_limit": "Against 12 measured cases on GaN and SiC, ten of this method's conduction edges were within about 0.8 eV, as often high as low. MgO's was about 3 eV too low, and that of an oxide of Al and Ti 1.5 eV too high. So a change in the barrier for electrons between insulators was no better than predicting none. Where our DFT code holds a lanthanide's 4f shell in the core, it uses pslibrary's PAW files with an added f projector. That projector was set by agreement with VASP, so a repeat in VASP isn't wholly independent.", "caveats": ["The learned potential treated Nd as La. DFT has Nd with its 4f shell in the core, so the edges leave out any 4f levels.", "By our own rule, a cell is partly crystallised if its cations' strongest Bragg peak is over half a perfect crystal's. Glassy ones have 0.15 to 0.4 of it, and some lie between.", "The hybrid's gaps of these glasses can miss those of real films by about 2 eV either way. Silica's is 9.9 eV against a measured 8.9 (Afanas'ev and Stesmans, 2000), and MgO's barriers on GaN are 2.3 eV for holes and 0.1 for electrons, against a measured 1.2 and 2.8 (Supardan and colleagues, 2019)."], "against_photoemission": "This very pair wasn't compared. In the check's SiO₂ on 4H-SiC, the insulator's conduction edge over the channel's valence edge is 0.13 eV above one group's measured value, and the barrier for holes is 0.88 eV above one group's measured value. This design may miss by another amount.", "quench_ps": 13.8, "partly_crystallised": false, "strongest_bragg_peak_of_the_cations": 0.174, "barriers_ev": {"electrons": 2.22, "holes": 2.436}, "r2scan_gap_at_one_k_point_ev": 2.97, "largest_force_left_ev_angstrom": 0.209, "structure_from_learned_potential": {"lattice_angstrom": [[9.228, 5.328, 0.0], [-9.228, 5.328, 0.0], [0.0, 0.0, 46.18]], "sites_fractional": [["Si", 0.0001, 0.502, 0.5919], ["Si", 0.1685, 0.8361, 0.5906], ["Si", 0.0025, 0.0013, 0.5938], ["Si", 0.1659, 0.3418, 0.5942], ["Si", 0.3344, 0.6708, 0.592], ["Si", 0.3397, 0.1706, 0.5951], ["Si", 0.4979, 0.5022, 0.5933], ["Si", 0.6691, 0.837, 0.5947], ["Si", 0.5018, 0.0007, 0.5931], ["Si", 0.6655, 0.3314, 0.594], ["Si", 0.8381, 0.6717, 0.594], ["Si", 0.8352, 0.1701, 0.594], ["C", 0.1676, 0.6691, 0.5785], ["C", 0.3353, 0.004, 0.5796], ["C", 0.1702, 0.1726, 0.5826], ["C", 0.3332, 0.5031, 0.5794], ["C", 0.5025, 0.8341, 0.5798], ["C", 0.5014, 0.3362, 0.5802], ["C", 0.6687, 0.6688, 0.5813], ["C", 0.8359, 0.0021, 0.5807], ["C", 0.6679, 0.1681, 0.5796], ["C", 0.832, 0.5012, 0.581], ["C", 0.001, 0.8358, 0.5785], ["C", 0.0003, 0.3357, 0.5791], ["Si", 0.1669, 0.6669, 0.5381], ["Si", 0.3339, 0.0013, 0.5388], ["Si", 0.1674, 0.1679, 0.5398], ["Si", 0.333, 0.5003, 0.5387], ["Si", 0.5007, 0.8333, 0.5389], ["Si", 0.5001, 0.3334, 0.5391], ["Si", 0.6672, 0.6672, 0.5394], ["Si", 0.8335, 0.0001, 0.5394], ["Si", 0.667, 0.1671, 0.539], ["Si", 0.8326, 0.4999, 0.5392], ["Si", 0.9996, 0.8337, 0.5383], ["Si", 0.0, 0.3334, 0.5387], ["C", 0.1667, 0.5, 0.5254], ["C", 0.3333, 0.8333, 0.5254], ["C", 0.1667, 1.0, 0.5254], ["C", 0.3333, 0.3333, 0.5254], ["C", 0.5, 0.6667, 0.5254], ["C", 0.5, 0.1667, 0.5254], ["C", 0.6667, 0.5, 0.5254], ["C", 0.8333, 0.8333, 0.5254], ["C", 0.6667, 1.0, 0.5254], ["C", 0.8333, 0.3333, 0.5254], ["C", 0.0, 0.6667, 0.5254], ["C", 0.0, 0.1667, 0.5254], ["Si", 0.1667, 0.5, 0.4844], ["Si", 0.3333, 0.8333, 0.4844], ["Si", 0.1667, 1.0, 0.4844], ["Si", 0.3333, 0.3333, 0.4844], ["Si", 0.5, 0.6667, 0.4844], ["Si", 0.5, 0.1667, 0.4844], ["Si", 0.6667, 0.5, 0.4844], ["Si", 0.8333, 0.8333, 0.4844], ["Si", 0.6667, 1.0, 0.4844], ["Si", 0.8333, 0.3333, 0.4844], ["Si", 0.0, 0.6667, 0.4844], ["Si", 0.0, 0.1667, 0.4844], ["C", 0.1667, 0.6667, 0.4707], ["C", 0.3333, 0.0, 0.4707], ["C", 0.1667, 0.1667, 0.4707], ["C", 0.3333, 0.5, 0.4707], ["C", 0.5, 0.8333, 0.4707], ["C", 0.5, 0.3333, 0.4707], ["C", 0.6667, 0.6667, 0.4707], ["C", 0.8333, 0.0, 0.4707], ["C", 0.6667, 0.1667, 0.4707], ["C", 0.8333, 0.5, 0.4707], ["C", 0.0, 0.8333, 0.4707], ["C", 0.0, 0.3333, 0.4707], ["Si", 0.1667, 0.6667, 0.4298], ["Si", 0.3333, 0.0, 0.4298], ["Si", 0.1667, 0.1667, 0.4298], ["Si", 0.3333, 0.5, 0.4298], ["Si", 0.5, 0.8333, 0.4298], ["Si", 0.5, 0.3333, 0.4298], ["Si", 0.6667, 0.6667, 0.4298], ["Si", 0.8333, 0.0, 0.4298], ["Si", 0.6667, 0.1667, 0.4298], ["Si", 0.8333, 0.5, 0.4298], ["Si", 0.0, 0.8333, 0.4298], ["Si", 0.0, 0.3333, 0.4298], ["C", 1.0, 0.5, 0.4163], ["C", 0.1667, 0.8333, 0.4163], ["C", 0.0, 0.0, 0.4163], ["C", 0.1667, 0.3333, 0.4163], ["C", 0.3333, 0.6667, 0.4163], ["C", 0.3333, 0.1667, 0.4163], ["C", 0.5, 0.5, 0.4163], ["C", 0.6667, 0.8333, 0.4163], ["C", 0.5, 1.0, 0.4163], ["C", 0.6667, 0.3333, 0.4163], ["C", 0.8333, 0.6667, 0.4163], ["C", 0.8333, 0.1667, 0.4163], ["Si", 1.0, 0.5, 0.3753], ["Si", 0.1667, 0.8333, 0.3753], ["Si", 0.0, 0.0, 0.3753], ["Si", 0.1667, 0.3333, 0.3753], ["Si", 0.3333, 0.6667, 0.3753], ["Si", 0.3333, 0.1667, 0.3753], ["Si", 0.5, 0.5, 0.3753], ["Si", 0.6667, 0.8333, 0.3753], ["Si", 0.5, 1.0, 0.3753], ["Si", 0.6667, 0.3333, 0.3753], ["Si", 0.8333, 0.6667, 0.3753], ["Si", 0.8333, 0.1667, 0.3753], ["C", 0.1667, 0.6667, 0.3617], ["C", 0.3333, 0.0, 0.3617], ["C", 0.1667, 0.1667, 0.3617], ["C", 0.3333, 0.5, 0.3617], ["C", 0.5, 0.8333, 0.3617], ["C", 0.5, 0.3333, 0.3617], ["C", 0.6667, 0.6667, 0.3617], ["C", 0.8333, 0.0, 0.3617], ["C", 0.6667, 0.1667, 0.3617], ["C", 0.8333, 0.5, 0.3617], ["C", 0.0, 0.8333, 0.3617], ["C", 0.0, 0.3333, 0.3617], ["H", 0.1667, 0.6667, 0.3385], ["H", 0.3333, 0.0, 0.3385], ["H", 0.1667, 0.1667, 0.3385], ["H", 0.3333, 0.5, 0.3385], ["H", 0.5, 0.8333, 0.3385], ["H", 0.5, 0.3333, 0.3385], ["H", 0.6667, 0.6667, 0.3385], ["H", 0.8333, 0.0, 0.3385], ["H", 0.6667, 0.1667, 0.3385], ["H", 0.8333, 0.5, 0.3385], ["H", 0.0, 0.8333, 0.3385], ["H", 0.0, 0.3333, 0.3385], ["Si", 0.9979, 0.5031, 0.9989], ["Si", 0.1672, 0.8369, 0.0016], ["Si", 0.9967, 0.0044, 0.9988], ["Si", 0.1643, 0.335, 0.0015], ["Si", 0.3296, 0.6675, 0.0012], ["Si", 0.3307, 0.1641, 0.0001], ["Si", 0.4958, 0.4995, 0.0017], ["Si", 0.6602, 0.8299, 0.0009], ["Si", 0.4968, 0.0023, 0.001], ["Si", 0.6678, 0.3384, 0.9982], ["Si", 0.8333, 0.6735, 0.9974], ["Si", 0.8311, 0.1693, 0.0021], ["C", 0.1651, 0.6688, 0.0137], ["C", 0.3323, 0.0019, 0.0153], ["C", 0.1649, 0.1672, 0.0133], ["C", 0.3298, 0.5007, 0.0145], ["C", 0.4973, 0.835, 0.014], ["C", 0.4977, 0.3327, 0.0126], ["C", 0.6648, 0.6663, 0.0137], ["C", 0.8288, 0.9981, 0.0134], ["C", 0.6646, 0.1697, 0.0132], ["C", 0.8318, 0.5048, 0.0125], ["C", 0.9995, 0.8385, 0.0125], ["C", 0.9989, 0.3362, 0.0144], ["Si", 0.1663, 0.6668, 0.0547], ["Si", 0.3331, 0.0004, 0.0553], ["Si", 0.1662, 0.1661, 0.0545], ["Si", 0.3324, 0.5, 0.0552], ["Si", 0.4996, 0.8337, 0.0549], ["Si", 0.5, 0.3331, 0.0543], ["Si", 0.6669, 0.6665, 0.0545], ["Si", 0.8326, 0.9991, 0.0546], ["Si", 0.6664, 0.1678, 0.0545], ["Si", 0.8329, 0.501, 0.0537], ["Si", 0.9996, 0.8343, 0.0541], ["Si", 1.0, 0.3344, 0.0549], ["C", 0.1667, 0.5, 0.068], ["C", 0.3333, 0.8333, 0.068], ["C", 0.1667, 1.0, 0.068], ["C", 0.3333, 0.3333, 0.068], ["C", 0.5, 0.6667, 0.068], ["C", 0.5, 0.1667, 0.068], ["C", 0.6667, 0.5, 0.068], ["C", 0.8333, 0.8333, 0.068], ["C", 0.6667, 1.0, 0.068], ["C", 0.8333, 0.3333, 0.068], ["C", 0.0, 0.6667, 0.068], ["C", 0.0, 0.1667, 0.068], ["Si", 0.1667, 0.5, 0.109], ["Si", 0.3333, 0.8333, 0.109], ["Si", 0.1667, 1.0, 0.109], ["Si", 0.3333, 0.3333, 0.109], ["Si", 0.5, 0.6667, 0.109], ["Si", 0.5, 0.1667, 0.109], ["Si", 0.6667, 0.5, 0.109], ["Si", 0.8333, 0.8333, 0.109], ["Si", 0.6667, 1.0, 0.109], ["Si", 0.8333, 0.3333, 0.109], ["Si", 0.0, 0.6667, 0.109], ["Si", 0.0, 0.1667, 0.109], ["C", 0.1667, 0.6667, 0.1227], ["C", 0.3333, 0.0, 0.1227], ["C", 0.1667, 0.1667, 0.1227], ["C", 0.3333, 0.5, 0.1227], ["C", 0.5, 0.8333, 0.1227], ["C", 0.5, 0.3333, 0.1227], ["C", 0.6667, 0.6667, 0.1227], ["C", 0.8333, 0.0, 0.1227], ["C", 0.6667, 0.1667, 0.1227], ["C", 0.8333, 0.5, 0.1227], ["C", 0.0, 0.8333, 0.1227], ["C", 0.0, 0.3333, 0.1227], ["Si", 0.1667, 0.6667, 0.1636], ["Si", 0.3333, 0.0, 0.1636], ["Si", 0.1667, 0.1667, 0.1636], ["Si", 0.3333, 0.5, 0.1636], ["Si", 0.5, 0.8333, 0.1636], ["Si", 0.5, 0.3333, 0.1636], ["Si", 0.6667, 0.6667, 0.1636], ["Si", 0.8333, 0.0, 0.1636], ["Si", 0.6667, 0.1667, 0.1636], ["Si", 0.8333, 0.5, 0.1636], ["Si", 0.0, 0.8333, 0.1636], ["Si", 0.0, 0.3333, 0.1636], ["C", 1.0, 0.5, 0.1771], ["C", 0.1667, 0.8333, 0.1771], ["C", 0.0, 0.0, 0.1771], ["C", 0.1667, 0.3333, 0.1771], ["C", 0.3333, 0.6667, 0.1771], ["C", 0.3333, 0.1667, 0.1771], ["C", 0.5, 0.5, 0.1771], ["C", 0.6667, 0.8333, 0.1771], ["C", 0.5, 1.0, 0.1771], ["C", 0.6667, 0.3333, 0.1771], ["C", 0.8333, 0.6667, 0.1771], ["C", 0.8333, 0.1667, 0.1771], ["Si", 1.0, 0.5, 0.2181], ["Si", 0.1667, 0.8333, 0.2181], ["Si", 0.0, 0.0, 0.2181], ["Si", 0.1667, 0.3333, 0.2181], ["Si", 0.3333, 0.6667, 0.2181], ["Si", 0.3333, 0.1667, 0.2181], ["Si", 0.5, 0.5, 0.2181], ["Si", 0.6667, 0.8333, 0.2181], ["Si", 0.5, 1.0, 0.2181], ["Si", 0.6667, 0.3333, 0.2181], ["Si", 0.8333, 0.6667, 0.2181], ["Si", 0.8333, 0.1667, 0.2181], ["C", 0.1667, 0.6667, 0.2317], ["C", 0.3333, 0.0, 0.2317], ["C", 0.1667, 0.1667, 0.2317], ["C", 0.3333, 0.5, 0.2317], ["C", 0.5, 0.8333, 0.2317], ["C", 0.5, 0.3333, 0.2317], ["C", 0.6667, 0.6667, 0.2317], ["C", 0.8333, 0.0, 0.2317], ["C", 0.6667, 0.1667, 0.2317], ["C", 0.8333, 0.5, 0.2317], ["C", 0.0, 0.8333, 0.2317], ["C", 0.0, 0.3333, 0.2317], ["H", 0.1667, 0.6667, 0.2549], ["H", 0.3333, 0.0, 0.2549], ["H", 0.1667, 0.1667, 0.2549], ["H", 0.3333, 0.5, 0.2549], ["H", 0.5, 0.8333, 0.2549], ["H", 0.5, 0.3333, 0.2549], ["H", 0.6667, 0.6667, 0.2549], ["H", 0.8333, 0.0, 0.2549], ["H", 0.6667, 0.1667, 0.2549], ["H", 0.8333, 0.5, 0.2549], ["H", 0.0, 0.8333, 0.2549], ["H", 0.0, 0.3333, 0.2549], ["O", 0.7582, 0.9997, 0.9074], ["O", 0.982, 0.8438, 0.8959], ["Si", 0.1619, 0.5204, 0.6412], ["O", 0.1738, 0.6178, 0.9018], ["Si", 0.4848, 0.4992, 0.6632], ["O", 0.3375, 0.436, 0.7713], ["O", 0.4762, 0.0026, 0.9657], ["O", 0.5412, 0.3959, 0.7522], ["O", 0.2086, 0.5607, 0.7898], ["O", 0.9548, 0.0055, 0.8562], ["O", 0.7836, 0.5126, 0.9163], ["Si", 0.8064, 0.8556, 0.7704], ["O", 0.7178, 0.678, 0.7689], ["O", 0.1742, 0.1246, 0.8966], ["Si", 0.5026, 0.7374, 0.8408], ["O", 0.1985, 0.4811, 0.7234], ["O", 0.6708, 0.8401, 0.6299], ["Si", 0.8245, 0.9554, 0.8338], ["O", 0.4784, 0.4981, 0.6282], ["Si", 0.2466, 0.6975, 0.8117], ["O", 0.9891, 0.0349, 0.9627], ["O", 0.3287, 0.4494, 0.6782], ["Nd", 0.4469, 0.7202, 0.7521], ["O", 0.9618, 0.9259, 0.7543], ["O", 0.3024, 0.1671, 0.7737], ["O", 0.3648, 0.1771, 0.6309], ["Si", 0.0174, 0.8385, 0.6419], ["O", 0.7979, 0.0839, 0.8235], ["O", 0.0253, 0.6031, 0.7196], ["Si", 0.7663, 0.2016, 0.8425], ["O", 0.2163, 0.3424, 0.8216], ["Nd", 0.1395, 0.9792, 0.7996], ["Si", 0.0755, 0.9873, 0.876], ["Nd", 0.8119, 0.2219, 0.7756], ["O", 0.0577, 0.2331, 0.6933], ["O", 0.0054, 0.5131, 0.9646], ["O", 0.1881, 0.8556, 0.966], ["Si", 0.8275, 0.1717, 0.9036], ["O", 0.5017, 0.6351, 0.9192], ["Si", 0.2517, 0.6157, 0.8736], ["O", 0.8668, 0.8943, 0.805], ["Si", 0.9927, 0.1877, 0.9525], ["O", 0.564, 0.8891, 0.6784], ["O", 0.0453, 0.2733, 0.7767], ["Si", 0.1676, 0.604, 0.7089], ["O", 0.3446, 0.6628, 0.9654], ["O", 0.8119, 0.3233, 0.8184], ["O", 0.6658, 0.3401, 0.9633], ["Nd", 0.7662, 0.1584, 0.6733], ["O", 0.017, 0.5103, 0.6273], ["O", 0.3254, 0.1394, 0.9643], ["O", 0.9906, 0.2344, 0.9196], ["Si", 0.6784, 0.3515, 0.9275], ["Si", 0.2134, 0.3591, 0.7038], ["Nd", 0.4183, 0.1129, 0.8764], ["O", 0.5122, 0.1331, 0.6746], ["O", 0.013, 0.9809, 0.6291], ["Si", 0.4823, 0.6547, 0.9525], ["O", 0.8184, 0.9351, 0.6803], ["O", 0.2605, 0.4638, 0.8731], ["O", 0.6995, 0.9176, 0.7626], ["Si", 0.6631, 0.8272, 0.6652], ["O", 0.1794, 0.6287, 0.843], ["O", 0.1572, 0.8344, 0.6265], ["Si", 0.5121, 0.2472, 0.6519], ["O", 0.3111, 0.6615, 0.6282], ["Si", 0.3371, 0.4184, 0.8469], ["O", 0.1642, 0.3764, 0.6296], ["Si", 0.3666, 0.3132, 0.7554], ["O", 0.5995, 0.1193, 0.8517], ["O", 0.7288, 0.2355, 0.917], ["O", 0.2773, 0.2768, 0.7244], ["O", 0.4649, 0.5727, 0.8343], ["Nd", 0.0201, 0.0025, 0.7056], ["O", 0.7687, 0.5717, 0.7204], ["O", 0.15, 0.3168, 0.9653], ["O", 0.421, 0.747, 0.8695], ["Nd", 0.0256, 0.6668, 0.9273], ["O", 0.6308, 0.8009, 0.965], ["Nd", 0.3277, 0.3465, 0.9151], ["O", 0.8422, 0.1776, 0.6285], ["O", 0.8292, 0.4122, 0.7551], ["O", 0.3954, 0.3263, 0.8627], ["O", 0.8421, 0.7034, 0.963], ["O", 0.8693, 0.2376, 0.871], ["Si", 0.191, 0.397, 0.79], ["O", 0.5377, 0.6145, 0.7276], ["O", 0.6737, 0.8279, 0.8468], ["O", 0.6525, 0.318, 0.6298], ["Si", 0.8532, 0.4776, 0.723], ["O", 0.3186, 0.9669, 0.9174], ["O", 0.206, 0.8077, 0.7976], ["Si", 0.6442, 0.5641, 0.7414], ["O", 0.4954, 0.9908, 0.6274], ["O", 0.0653, 0.859, 0.6751], ["Nd", 0.3524, 0.8868, 0.6661], ["O", 0.8688, 0.6968, 0.6296], ["O", 0.5136, 0.2918, 0.9153], ["Nd", 0.7704, 0.8006, 0.919], ["O", 0.8483, 0.175, 0.967], ["O", 0.1819, 0.9798, 0.8511], ["O", 0.4794, 0.5085, 0.9662], ["O", 0.1604, 0.5735, 0.6739], ["O", 0.6047, 0.6591, 0.6726], ["O", 0.5244, 0.3775, 0.6721], ["Si", 0.3334, 0.9968, 0.9507], ["O", 0.8143, 0.3546, 0.6992], ["O", 0.4306, 0.7781, 0.8131], ["O", 0.3089, 0.7578, 0.7163]]}, "structure_after_r2scan": {"lattice_angstrom": [[9.228, 5.328, 0.0], [-9.228, 5.328, 0.0], [0.0, 0.0, 46.18]], "sites_fractional": [["Si", 0.001, 0.4995, 0.5923], ["Si", 0.1693, 0.8343, 0.5907], ["Si", 0.0023, 0.9988, 0.5937], ["Si", 0.1666, 0.3389, 0.5941], ["Si", 0.3342, 0.6681, 0.5921], ["Si", 0.338, 0.1687, 0.5946], ["Si", 0.4997, 0.5007, 0.5935], ["Si", 0.6694, 0.8343, 0.5946], ["Si", 0.5024, 0.9981, 0.5936], ["Si", 0.6642, 0.3259, 0.5941], ["Si", 0.8388, 0.6695, 0.5941], ["Si", 0.837, 0.1678, 0.5934], ["C", 0.1677, 0.6673, 0.5786], ["C", 0.336, 0.0022, 0.5798], ["C", 0.1693, 0.17, 0.5823], ["C", 0.3345, 0.5012, 0.5796], ["C", 0.5023, 0.8319, 0.58], ["C", 0.5018, 0.3345, 0.5803], ["C", 0.6696, 0.667, 0.5812], ["C", 0.8359, 0.9991, 0.5804], ["C", 0.6682, 0.1649, 0.5795], ["C", 0.8318, 0.498, 0.5816], ["C", 0.0019, 0.8337, 0.5785], ["C", 0.0016, 0.3344, 0.5789], ["Si", 0.1669, 0.6666, 0.5383], ["Si", 0.3341, 0.0009, 0.5389], ["Si", 0.1671, 0.1675, 0.5397], ["Si", 0.3333, 0.5001, 0.5389], ["Si", 0.5006, 0.8329, 0.539], ["Si", 0.5003, 0.3333, 0.5392], ["Si", 0.6674, 0.6669, 0.5395], ["Si", 0.8336, 0.9995, 0.5394], ["Si", 0.6668, 0.1663, 0.5391], ["Si", 0.8325, 0.4992, 0.5395], ["Si", 0.9998, 0.8333, 0.5384], ["Si", 0.0003, 0.3334, 0.5387], ["C", 0.1667, 0.5, 0.5254], ["C", 0.3333, 0.8333, 0.5254], ["C", 0.1667, 1.0, 0.5254], ["C", 0.3333, 0.3333, 0.5254], ["C", 0.5, 0.6667, 0.5254], ["C", 0.5, 0.1667, 0.5254], ["C", 0.6667, 0.5, 0.5254], ["C", 0.8333, 0.8333, 0.5254], ["C", 0.6667, 1.0, 0.5254], ["C", 0.8333, 0.3333, 0.5254], ["C", 0.0, 0.6667, 0.5254], ["C", 0.0, 0.1667, 0.5254], ["Si", 0.1667, 0.5, 0.4844], ["Si", 0.3333, 0.8333, 0.4844], ["Si", 0.1667, 1.0, 0.4844], ["Si", 0.3333, 0.3333, 0.4844], ["Si", 0.5, 0.6667, 0.4844], ["Si", 0.5, 0.1667, 0.4844], ["Si", 0.6667, 0.5, 0.4844], ["Si", 0.8333, 0.8333, 0.4844], ["Si", 0.6667, 1.0, 0.4844], ["Si", 0.8333, 0.3333, 0.4844], ["Si", 0.0, 0.6667, 0.4844], ["Si", 0.0, 0.1667, 0.4844], ["C", 0.1667, 0.6667, 0.4707], ["C", 0.3333, 0.0, 0.4707], ["C", 0.1667, 0.1667, 0.4707], ["C", 0.3333, 0.5, 0.4707], ["C", 0.5, 0.8333, 0.4707], ["C", 0.5, 0.3333, 0.4707], ["C", 0.6667, 0.6667, 0.4707], ["C", 0.8333, 0.0, 0.4707], ["C", 0.6667, 0.1667, 0.4707], ["C", 0.8333, 0.5, 0.4707], ["C", 0.0, 0.8333, 0.4707], ["C", 0.0, 0.3333, 0.4707], ["Si", 0.1667, 0.6667, 0.4298], ["Si", 0.3333, 0.0, 0.4298], ["Si", 0.1667, 0.1667, 0.4298], ["Si", 0.3333, 0.5, 0.4298], ["Si", 0.5, 0.8333, 0.4298], ["Si", 0.5, 0.3333, 0.4298], ["Si", 0.6667, 0.6667, 0.4298], ["Si", 0.8333, 0.0, 0.4298], ["Si", 0.6667, 0.1667, 0.4298], ["Si", 0.8333, 0.5, 0.4298], ["Si", 0.0, 0.8333, 0.4298], ["Si", 0.0, 0.3333, 0.4298], ["C", 1.0, 0.5, 0.4163], ["C", 0.1667, 0.8333, 0.4163], ["C", 0.0, 0.0, 0.4163], ["C", 0.1667, 0.3333, 0.4163], ["C", 0.3333, 0.6667, 0.4163], ["C", 0.3333, 0.1667, 0.4163], ["C", 0.5, 0.5, 0.4163], ["C", 0.6667, 0.8333, 0.4163], ["C", 0.5, 1.0, 0.4163], ["C", 0.6667, 0.3333, 0.4163], ["C", 0.8333, 0.6667, 0.4163], ["C", 0.8333, 0.1667, 0.4163], ["Si", 1.0, 0.5, 0.3753], ["Si", 0.1667, 0.8333, 0.3753], ["Si", 0.0, 0.0, 0.3753], ["Si", 0.1667, 0.3333, 0.3753], ["Si", 0.3333, 0.6667, 0.3753], ["Si", 0.3333, 0.1667, 0.3753], ["Si", 0.5, 0.5, 0.3753], ["Si", 0.6667, 0.8333, 0.3753], ["Si", 0.5, 1.0, 0.3753], ["Si", 0.6667, 0.3333, 0.3753], ["Si", 0.8333, 0.6667, 0.3753], ["Si", 0.8333, 0.1667, 0.3753], ["C", 0.1667, 0.6667, 0.3617], ["C", 0.3333, 0.0, 0.3617], ["C", 0.1667, 0.1667, 0.3617], ["C", 0.3333, 0.5, 0.3617], ["C", 0.5, 0.8333, 0.3617], ["C", 0.5, 0.3333, 0.3617], ["C", 0.6667, 0.6667, 0.3617], ["C", 0.8333, 0.0, 0.3617], ["C", 0.6667, 0.1667, 0.3617], ["C", 0.8333, 0.5, 0.3617], ["C", 0.0, 0.8333, 0.3617], ["C", 0.0, 0.3333, 0.3617], ["H", 0.1667, 0.6667, 0.3385], ["H", 0.3333, 0.0, 0.3385], ["H", 0.1667, 0.1667, 0.3385], ["H", 0.3333, 0.5, 0.3385], ["H", 0.5, 0.8333, 0.3385], ["H", 0.5, 0.3333, 0.3385], ["H", 0.6667, 0.6667, 0.3385], ["H", 0.8333, 0.0, 0.3385], ["H", 0.6667, 0.1667, 0.3385], ["H", 0.8333, 0.5, 0.3385], ["H", 0.0, 0.8333, 0.3385], ["H", 0.0, 0.3333, 0.3385], ["Si", 0.9983, 0.5009, 0.9986], ["Si", 0.1666, 0.8343, 0.0013], ["Si", 0.9963, 0.0019, 0.9988], ["Si", 0.1642, 0.3325, 0.001], ["Si", 0.3302, 0.6654, 0.0007], ["Si", 0.3304, 0.1618, 0.9999], ["Si", 0.4955, 0.4967, 0.0016], ["Si", 0.6602, 0.8277, 0.0007], ["Si", 0.4966, 1.0, 0.0008], ["Si", 0.6679, 0.3355, 0.9981], ["Si", 0.8333, 0.671, 0.9972], ["Si", 0.8314, 0.1674, 0.0018], ["C", 0.1656, 0.667, 0.0135], ["C", 0.3318, 0.9998, 0.015], ["C", 0.1652, 0.1654, 0.0131], ["C", 0.3295, 0.4984, 0.0143], ["C", 0.4975, 0.8332, 0.0137], ["C", 0.4978, 0.3305, 0.0124], ["C", 0.6646, 0.6641, 0.0136], ["C", 0.8283, 0.9961, 0.0133], ["C", 0.6647, 0.1675, 0.013], ["C", 0.8318, 0.5024, 0.0123], ["C", 0.9994, 0.8363, 0.0124], ["C", 0.9992, 0.3344, 0.0142], ["Si", 0.1665, 0.6665, 0.0544], ["Si", 0.3329, 1.0, 0.0551], ["Si", 0.1663, 0.1658, 0.0543], ["Si", 0.332, 0.4994, 0.0549], ["Si", 0.4995, 0.8334, 0.0546], ["Si", 0.4998, 0.3327, 0.0541], ["Si", 0.6669, 0.666, 0.0544], ["Si", 0.8323, 0.9985, 0.0545], ["Si", 0.6664, 0.1672, 0.0543], ["Si", 0.8328, 0.5006, 0.0535], ["Si", 0.9996, 0.834, 0.054], ["Si", 0.0001, 0.3342, 0.0546], ["C", 0.1667, 0.5, 0.068], ["C", 0.3333, 0.8333, 0.068], ["C", 0.1667, 1.0, 0.068], ["C", 0.3333, 0.3333, 0.068], ["C", 0.5, 0.6667, 0.068], ["C", 0.5, 0.1667, 0.068], ["C", 0.6667, 0.5, 0.068], ["C", 0.8333, 0.8333, 0.068], ["C", 0.6667, 1.0, 0.068], ["C", 0.8333, 0.3333, 0.068], ["C", 0.0, 0.6667, 0.068], ["C", 0.0, 0.1667, 0.068], ["Si", 0.1667, 0.5, 0.109], ["Si", 0.3333, 0.8333, 0.109], ["Si", 0.1667, 1.0, 0.109], ["Si", 0.3333, 0.3333, 0.109], ["Si", 0.5, 0.6667, 0.109], ["Si", 0.5, 0.1667, 0.109], ["Si", 0.6667, 0.5, 0.109], ["Si", 0.8333, 0.8333, 0.109], ["Si", 0.6667, 1.0, 0.109], ["Si", 0.8333, 0.3333, 0.109], ["Si", 0.0, 0.6667, 0.109], ["Si", 0.0, 0.1667, 0.109], ["C", 0.1667, 0.6667, 0.1227], ["C", 0.3333, 0.0, 0.1227], ["C", 0.1667, 0.1667, 0.1227], ["C", 0.3333, 0.5, 0.1227], ["C", 0.5, 0.8333, 0.1227], ["C", 0.5, 0.3333, 0.1227], ["C", 0.6667, 0.6667, 0.1227], ["C", 0.8333, 0.0, 0.1227], ["C", 0.6667, 0.1667, 0.1227], ["C", 0.8333, 0.5, 0.1227], ["C", 0.0, 0.8333, 0.1227], ["C", 0.0, 0.3333, 0.1227], ["Si", 0.1667, 0.6667, 0.1636], ["Si", 0.3333, 0.0, 0.1636], ["Si", 0.1667, 0.1667, 0.1636], ["Si", 0.3333, 0.5, 0.1636], ["Si", 0.5, 0.8333, 0.1636], ["Si", 0.5, 0.3333, 0.1636], ["Si", 0.6667, 0.6667, 0.1636], ["Si", 0.8333, 0.0, 0.1636], ["Si", 0.6667, 0.1667, 0.1636], ["Si", 0.8333, 0.5, 0.1636], ["Si", 0.0, 0.8333, 0.1636], ["Si", 0.0, 0.3333, 0.1636], ["C", 1.0, 0.5, 0.1771], ["C", 0.1667, 0.8333, 0.1771], ["C", 0.0, 0.0, 0.1771], ["C", 0.1667, 0.3333, 0.1771], ["C", 0.3333, 0.6667, 0.1771], ["C", 0.3333, 0.1667, 0.1771], ["C", 0.5, 0.5, 0.1771], ["C", 0.6667, 0.8333, 0.1771], ["C", 0.5, 1.0, 0.1771], ["C", 0.6667, 0.3333, 0.1771], ["C", 0.8333, 0.6667, 0.1771], ["C", 0.8333, 0.1667, 0.1771], ["Si", 1.0, 0.5, 0.2181], ["Si", 0.1667, 0.8333, 0.2181], ["Si", 0.0, 0.0, 0.2181], ["Si", 0.1667, 0.3333, 0.2181], ["Si", 0.3333, 0.6667, 0.2181], ["Si", 0.3333, 0.1667, 0.2181], ["Si", 0.5, 0.5, 0.2181], ["Si", 0.6667, 0.8333, 0.2181], ["Si", 0.5, 1.0, 0.2181], ["Si", 0.6667, 0.3333, 0.2181], ["Si", 0.8333, 0.6667, 0.2181], ["Si", 0.8333, 0.1667, 0.2181], ["C", 0.1667, 0.6667, 0.2317], ["C", 0.3333, 0.0, 0.2317], ["C", 0.1667, 0.1667, 0.2317], ["C", 0.3333, 0.5, 0.2317], ["C", 0.5, 0.8333, 0.2317], ["C", 0.5, 0.3333, 0.2317], ["C", 0.6667, 0.6667, 0.2317], ["C", 0.8333, 0.0, 0.2317], ["C", 0.6667, 0.1667, 0.2317], ["C", 0.8333, 0.5, 0.2317], ["C", 0.0, 0.8333, 0.2317], ["C", 0.0, 0.3333, 0.2317], ["H", 0.1667, 0.6667, 0.2549], ["H", 0.3333, 0.0, 0.2549], ["H", 0.1667, 0.1667, 0.2549], ["H", 0.3333, 0.5, 0.2549], ["H", 0.5, 0.8333, 0.2549], ["H", 0.5, 0.3333, 0.2549], ["H", 0.6667, 0.6667, 0.2549], ["H", 0.8333, 0.0, 0.2549], ["H", 0.6667, 0.1667, 0.2549], ["H", 0.8333, 0.5, 0.2549], ["H", 0.0, 0.8333, 0.2549], ["H", 0.0, 0.3333, 0.2549], ["O", 0.757, 0.9861, 0.9081], ["O", 0.9828, 0.8324, 0.898], ["Si", 0.1631, 0.5132, 0.6418], ["O", 0.1708, 0.6142, 0.9011], ["Si", 0.4973, 0.4961, 0.6634], ["O", 0.346, 0.4197, 0.7739], ["O", 0.4743, 0.9977, 0.9656], ["O", 0.5552, 0.3775, 0.7585], ["O", 0.2141, 0.544, 0.7894], ["O", 0.9532, 0.9909, 0.8586], ["O", 0.7908, 0.5038, 0.9163], ["Si", 0.815, 0.8323, 0.7725], ["O", 0.7451, 0.6573, 0.7709], ["O", 0.1746, 0.1146, 0.8985], ["Si", 0.5041, 0.7167, 0.8416], ["O", 0.223, 0.4694, 0.7245], ["O", 0.6713, 0.8354, 0.6298], ["Si", 0.8251, 0.932, 0.8356], ["O", 0.4856, 0.499, 0.6285], ["Si", 0.2527, 0.6797, 0.8118], ["O", 0.9879, 0.0298, 0.9625], ["O", 0.3431, 0.4419, 0.6791], ["Nd", 0.4446, 0.6848, 0.7531], ["O", 0.9681, 0.9153, 0.7554], ["O", 0.3065, 0.1498, 0.7773], ["O", 0.3574, 0.1762, 0.6304], ["Si", 0.0188, 0.837, 0.642], ["O", 0.7858, 0.0513, 0.825], ["O", 0.023, 0.5539, 0.7219], ["Si", 0.7542, 0.1746, 0.8423], ["O", 0.2112, 0.3264, 0.8237], ["Nd", 0.1431, 0.957, 0.8011], ["Si", 0.0767, 0.9766, 0.8781], ["Nd", 0.8162, 0.1775, 0.7772], ["O", 0.0871, 0.2173, 0.6958], ["O", 0.0076, 0.5104, 0.9644], ["O", 0.1857, 0.8508, 0.9654], ["Si", 0.8235, 0.1569, 0.9035], ["O", 0.5078, 0.6279, 0.919], ["Si", 0.2518, 0.6021, 0.8743], ["O", 0.8783, 0.8786, 0.8069], ["Si", 0.9926, 0.1825, 0.952], ["O", 0.5479, 0.8683, 0.6769], ["O", 0.053, 0.2552, 0.777], ["Si", 0.1751, 0.5817, 0.7105], ["O", 0.3471, 0.6597, 0.9649], ["O", 0.802, 0.2894, 0.8167], ["O", 0.6664, 0.3339, 0.9631], ["Nd", 0.7264, 0.1355, 0.6671], ["O", 0.0212, 0.5079, 0.6277], ["O", 0.3246, 0.136, 0.9638], ["O", 0.9879, 0.2249, 0.919], ["Si", 0.6821, 0.3433, 0.9275], ["Si", 0.2404, 0.3458, 0.7059], ["Nd", 0.4173, 0.1063, 0.8772], ["O", 0.4858, 0.1131, 0.6742], ["O", 0.0133, 0.9774, 0.6289], ["Si", 0.4837, 0.65, 0.952], ["O", 0.8093, 0.9405, 0.6803], ["O", 0.2597, 0.4491, 0.8758], ["O", 0.6985, 0.8839, 0.7655], ["Si", 0.6599, 0.8201, 0.6651], ["O", 0.1829, 0.6074, 0.8427], ["O", 0.1596, 0.8332, 0.6269], ["Si", 0.5008, 0.2347, 0.6515], ["O", 0.31, 0.6585, 0.6284], ["Si", 0.332, 0.4006, 0.8491], ["O", 0.1683, 0.3725, 0.6296], ["Si", 0.3806, 0.297, 0.7593], ["O", 0.588, 0.0966, 0.8517], ["O", 0.7267, 0.2229, 0.917], ["O", 0.3115, 0.2724, 0.7265], ["O", 0.4611, 0.5504, 0.8355], ["Nd", 0.0032, 0.9853, 0.7062], ["O", 0.7719, 0.5309, 0.7226], ["O", 0.1506, 0.3123, 0.9645], ["O", 0.422, 0.7305, 0.8698], ["Nd", 0.0268, 0.6613, 0.928], ["O", 0.6319, 0.796, 0.9647], ["Nd", 0.3332, 0.3354, 0.9165], ["O", 0.8487, 0.1747, 0.6276], ["O", 0.8037, 0.3189, 0.7454], ["O", 0.3921, 0.3098, 0.8648], ["O", 0.8438, 0.6994, 0.9626], ["O", 0.8595, 0.2175, 0.8705], ["Si", 0.1953, 0.3794, 0.7913], ["O", 0.5569, 0.5935, 0.7305], ["O", 0.6758, 0.798, 0.8475], ["O", 0.6433, 0.2968, 0.6297], ["Si", 0.8487, 0.4301, 0.7189], ["O", 0.32, 0.9622, 0.9172], ["O", 0.2123, 0.7915, 0.7984], ["Si", 0.6594, 0.5385, 0.7446], ["O", 0.4983, 0.9881, 0.6281], ["O", 0.0648, 0.8568, 0.6754], ["Nd", 0.3408, 0.865, 0.6657], ["O", 0.8715, 0.6947, 0.6297], ["O", 0.5178, 0.2851, 0.915], ["Nd", 0.7723, 0.7913, 0.9212], ["O", 0.8505, 0.1729, 0.9668], ["O", 0.183, 0.9706, 0.8527], ["O", 0.478, 0.5027, 0.9659], ["O", 0.1704, 0.5651, 0.6749], ["O", 0.6172, 0.6565, 0.6732], ["O", 0.5362, 0.3734, 0.6713], ["Si", 0.3323, 0.9924, 0.9505], ["O", 0.8217, 0.3483, 0.6886], ["O", 0.4364, 0.7582, 0.8131], ["O", 0.3095, 0.7392, 0.7184]]}, "definitions": "The barrier for holes is the channel's valence edge less the insulator's, and that for electrons is the insulator's conduction edge less the channel's. By our own rule, the glass's valence edge passes over one filled level for every 20 anions, which in oxides usually puts it 0.2 to 0.7 eV under the highest, and with nitrogen can put it further. Its conduction edge passes over up to as many empty levels that are spread over fewer than ten atoms.", "run_times": ["r²SCAN and HSE06 on the channel's crystal in our DFT code (8 atoms): 8 s on 16 vCPUs (Intel Xeon).", "melt, quench and vibrations of the glass with PET-MAD, 6 runs (114 atoms): 889 to 2,690 s each on 4 vCPUs (AMD EPYC, Intel Xeon).", "r²SCAN relaxation of the glass in our DFT code, 6 runs (114 atoms): 213 to 522 s each on 16 vCPUs (AMD EPYC, Intel Xeon).", "levels of the glass in our DFT code, once with HSE06 and twice with dielectric-dependent PBE0, 6 runs (114 atoms): 243 to 444 s each on 16 vCPUs (AMD EPYC, Intel Xeon).", "melt and quench of the insulator on the channel with PET-MAD, 10 runs (277 atoms): 1,425 to 2,249 s each on 16 vCPUs (AMD EPYC).", "r²SCAN relaxation of the stack in our DFT code, 10 runs (373 atoms): 254 to 602 s each on 16 vCPUs (Intel Xeon)."]}